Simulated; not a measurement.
{"formula": "Zr5Si3", "space_group": "P6_3/mcm", "property": "dilute substitutional solute", "of": {"solute": "Co"}, "method": {"name": "r²SCAN supercell, relaxed in a fixed cell and corrected for its strain", "program": "dft", "known_error": "In pure non-magnetic metals, plain r²SCAN missed 22 measured heats of solution by 0.13 eV on average and up to 0.5, 32 changes of volume by 0.6 Å³ and up to 3.8, with transition metals' the worst, and 18 bindings with a vacancy by 0.07 eV and up to 0.2, and all three heats at saturation were 0.3 to 0.7 eV too high; no compound was checked."}, "notes": ["One atom of Co took the place of one of Si or Zr in a supercell of 48 atoms that repeats every 9.7 Å, and the atoms were relaxed in the fixed cell. Each of three unlike sites was calculated.", "An element's sites are numbered in the order in which the structure lists them."], "structure": {"cell": {"a": 7.998, "c": 5.572}, "sites": [["Zr", "4d", "1/3", "2/3", 0], ["Zr", "6g", 0.2544, 0, 0.25], ["Si", "6g", 0.6114, 0, 0.25]], "relaxed_in": "r²SCAN", "starting_structure": "a measured one from the Crystallography Open Database"}, "values": {"replaces": "Si", "heat_of_solution_from_its_element_eV": 0.81, "chemical_potential_of_the_replaced_atom_for_that_heat_from_its_element_eV": -1.84, "heat_of_solution_at_saturation_eV": 1.13, "change_of_volume_Å3_per_solute_atom": -0.9, "solute_moment_μB": 1.4}, "ground_state": {"method": "r²SCAN", "program": "dft", "energy_above_hull_meV_per_atom": 22, "magnetic_order": "none"}, "notes_on_the_results": {"notes": ["Its heat of solution on Si is 0.81 eV, counted from ferromagnetic fcc Co (space group Fm-3m, lower in r²SCAN than its usual form). By these energies the host lies above a mixture of other phases, and so can't grow in equilibrium. The conditions that those would set stand in for its growth, with a chemical potential, counted from the element at 0 K, of −1.84 eV for Si. The heat would be 1.41 eV on Zr1 and 2.29 eV on Zr2. At saturation the heat on Si is 1.13 eV, with chemical potentials, counted from the elements at 0 K, of −0.32 eV for Co and −1.84 eV for Si, in equilibrium with solid Zr₃Si₂ from the Materials Project, solid Zr₂Si from the Materials Project and solid ZrCo from the Materials Project. The higher the heat at saturation, the less dissolves. The host lies 22 meV per atom above its competing phases of other formulas, and is taken as level with them for the chemical potentials, which is a convention: setting them by the host and some of those phases could move a heat by many times that much. r²SCAN puts the magnetic metal Co too low in energy beside many of its compounds, so a heat that is counted from it may be some tenths of an eV too high, above all where the solute loses its moment.", "With the Co on Si, relaxing moves the nearest atoms: 9 Zr by between 0.05 Å inwards and 0.05 Å outwards. The Co ends 0.26 Å off the site, and as nearest neighbours has 9 Zr at 2.70 to 3.27 Å and 1 Si at 2.97 Å. By the cell's stress and the host's bulk modulus, each atom of Co would shrink the crystal by 0.9 Å³, or 5% of a mean atom's volume. The Co has a moment of 1.44 μB. A real solute's may fluctuate or be screened, which this calculation can't show, and its size and heat depend on it. The cell has a net moment of 1.42 μB, along the solute's.", "On Zr1 the Co would change the volume by −10.1 Å³, has a moment of 1.88 μB, and has 8 Zr at 2.71 to 3.31 Å and 6 Si at 2.80 Å. On Zr2 it would change the volume by −6.6 Å³, ends 0.50 Å off the site, has a moment of 1.92 μB, and has 4 Si at 2.62 to 2.88 Å and 4 Zr at 3.06 Å.", "No site between the atoms was calculated. Each cell was relaxed again after the Co had been pushed 0.3 Å off its place, so that no symmetry could hold it. That gained no more than 0.02 eV. A lower form may still have been missed. Zero-point motion and the entropy of vibrations are left out."]}, "run_times": {"this_property": ["Choice of a supercell: 3 s on 16 vCPUs (AMD EPYC).", "r²SCAN single point (16 atoms, 588 k-points): 13 s on 16 vCPUs (AMD EPYC).", "r²SCAN single point, 8 runs: from 13 s (16 atoms, 588 k-points) to 5.7 min (48 atoms, 196 k-points, spin-polarised) on 16 vCPUs, summing to 15 min.", "r²SCAN relaxation in a fixed cell, 12 runs (48 atoms, 3×3×3 k-mesh): from 21 s (4 steps) to 6.1 min (spin-polarised, 12 steps) on 16 vCPUs, summing to 22 min.", "Together these used 9.8 vCPU-hours.", "Its runs, timed or not, include those on the perfect crystal, but not any shared ones behind its elements' energies and its competing phases."]}}